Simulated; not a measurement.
{"formula": "Sc2GaSi", "space_group": "P2_1/m", "property": "relaxed structure and formation energy", "method": {"name": "r²SCAN", "program": "dft", "known_error": "On alloys and other crystals with few anions or none in our tests, it missed measured formation enthalpies by 0.05 eV per atom and volumes by 1.5% on average. Its competing phases and elements may have used any of our builds. Put on one zero, their energies agreed within 0.13 meV per atom in nine of ten, but about one magnetic run in fifty ended in another state."}, "notes": ["A learned potential took the relaxation's first steps, and DFT finished it. No distortion of lower symmetry was looked for, except any that an order of spins or orbitals brings, so the crystal may be unstable against one.", "The hull is built from a list of measured and predicted phases of these elements, in the same method. Most of those were relaxed by a learned potential and then loosely by DFT, which in a few left the potential's cell as it was.", "In our tests the cohesive energies of 22 transition metals missed by 0.4 eV per atom on average, and a compound carries its elements' errors in proportion.", "The states at the Fermi level are averaged over about 0.1 eV.", "A label such as Sc1 counts that element's sites, in the structure's order.", "The formation energy is relative to hcp Sc (ferromagnetic in r²SCAN, unlike the real metal; the moments lower that metal by about 40 meV per Sc atom), α-Ga and diamond Si.", "Our list of phases has no other structure of this formula, so none was compared."], "values": {"formation_energy_eV_per_atom": -0.79, "energy_above_hull_meV_per_atom": 0, "cohesive_energy_eV_per_atom": 4.68, "band_gap_eV": 0.0, "states_at_fermi_level_per_eV_per_atom": 0.61, "unenhanced_sommerfeld_coefficient_mJ_per_K2_per_mol_of_atoms": 1.44, "density_g_per_cm3": 4.1, "volume_Å3_per_atom": 19.02, "magnetic_order": "none", "dimensions_of_bonding": 3, "is_polar": false, "nearest_neighbours_Å": {"Ga–Si": 2.48, "Sc–Si": 2.8}, "neighbours": {"Sc1": "3 Si (2 at 2.80 and 1 at 2.98 Å), 4 Ga (1 at 2.81, 2 at 2.84 and 1 at 2.96 Å) and 6 Sc (2 at 3.32, 2 at 3.55 and 2 at 3.62 Å)", "Sc2": "4 Si (2 at 2.80, 1 at 2.82 and 1 at 2.99 Å), 3 Ga (2 at 2.84 and 1 at 2.99 Å) and 6 Sc (2 at 3.38, 2 at 3.50 and 2 at 3.55 Å)", "Ga": "2 Si at 2.48 Å (99° apart) and 7 Sc at 2.81 to 2.99 Å", "Si": "2 Ga at 2.48 Å (99° apart) and 7 Sc at 2.80 to 2.99 Å"}, "shortest_distances_of_other_pairs_Å": {"Ga–Ga": 3.76, "Si–Si": 3.76}, "lowest_mixture_of_other_formulas": [{"formula": "Sc4Ga3Si", "space_group": "Pmm2", "share_of_atoms": 0.667, "formation_energy_eV_per_atom": -0.732, "structure_is_from": "Alexandria"}, {"formula": "ScSi", "space_group": "Cmcm", "share_of_atoms": 0.333, "formation_energy_eV_per_atom": -0.87, "structure_is_from": "the Materials Project"}], "energy_above_that_mixture_meV_per_atom": -12}, "structure": {"cell": {"a": 5.404, "b": 3.763, "c": 7.852, "beta": 107.68}, "sites": [["Sc", "2e", 0.2004, 0.25, 0.4274], ["Sc", "2e", 0.7138, 0.25, 0.9337], ["Ga", "2e", 0.6252, 0.25, 0.291], ["Si", "2e", 0.1333, 0.25, 0.7907]], "relaxed_in": "r²SCAN", "before_relaxation": {"source": "a calculated one from the Open Quantum Materials Database", "space_group": "P2_1/m", "cell": {"a": 5.421, "b": 3.774, "c": 7.851, "beta": 107.88}, "sites": [["Sc", "2e", 0.1992, 0.25, 0.4263], ["Sc", "2e", 0.7155, 0.25, 0.9338], ["Ga", "2e", 0.6233, 0.25, 0.2916], ["Si", "2e", 0.1329, 0.25, 0.7911]]}}, "notes_on_the_results": {"notes": ["The relaxed crystal is itself among the listed phases, one from OQMD.", "No lower state came from starting with parallel or opposed spins."]}, "run_times": {"relaxation_and_ground_state": ["The learned potential PET-MAD, first guess at the structure, which DFT may not use (8 atoms): 13 s on 4 vCPUs (Intel Xeon).", "r²SCAN single point, 9 runs (8 atoms): from 12 s (240 k-points, light settings) to 52 s (240 k-points, spin-polarised, light settings) on 4 vCPUs, summing to 3.9 min.", "r²SCAN single point, 3 runs: from 12 s to 17 s (both of those: 16 atoms, 120 k-points, spin-polarised, light settings) on 16 vCPUs (AMD EPYC), summing to 42 s.", "r²SCAN relaxation, 2 runs (8 atoms): 10 s (240 k-points, 5 steps) and 16 s (560 k-points, 4 steps) on 16 vCPUs (AMD EPYC).", "r²SCAN single point with band energies (8 atoms, 288 k-points, bands at 415 k-points): 13 s on 16 vCPUs (AMD EPYC).", "Together these used 38 vCPU-minutes."]}}